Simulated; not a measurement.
{"formula": "Y2CoIrGa4", "space_group": "Amm2", "property": "plasma frequency and Fermi velocity", "method": {"name": "r²SCAN", "program": "The DFT code and BoltzTraP2 26.3.1", "known_error": "In our tests on 28 metals, its plasma frequencies missed the measured ones by 13% in the median and were mostly too high, most of all in the magnets Fe and FeSn, at 1.7 and 2.6 times the measured."}, "notes": ["BoltzTraP2 interpolated the bands from 1642 irreducible k-points. The sums over the Fermi surface are at 300 K, without spin–orbit coupling. The plasma frequency is Drude's, unscreened. All electrons are taken to have one mean free path λ, which isn't calculated. Correlations that make electrons heavier are left out.", "These are the figures of the magnetic order that is given, and can change much with that order.", "The remaining notes are on the crystal's structure and ground state.", "r²SCAN puts the magnetic metals Cr, Fe and Co too low in energy beside many of their compounds, so one that has been made can seem unstable, most of all where that element is among its competing phases.", "r²SCAN can give a metal moments that are too large, or that the real one lacks, and can choose the wrong order."], "structure": {"cell": {"a": 6.716, "b": 4.174, "c": 10.171}, "sites": [["Y", "2a", 0, 0, 0], ["Y", "2b", 0.5, 0, 0.1504], ["Co", "2a", 0, 0, 0.2854], ["Ir", "2b", 0.5, 0, 0.8679], ["Ga", "4c", 0.188, 0, 0.7172], ["Ga", "4c", 0.2975, 0, 0.4298]], "relaxed_in": "r²SCAN", "starting_structure": "a calculated one from the Open Quantum Materials Database"}, "values": {"plasma_frequency_eV": 2.53, "rms_fermi_velocity_1e5_m_per_s": 2.51, "resistivity_times_mean_free_path_1e-16_ohm_m2": 21.4, "lowest_plasma_frequency_eV": 2.25, "highest_plasma_frequency_eV": 2.79, "resistivity_times_mean_free_path_along_best_axis_1e-16_ohm_m2": 19.3, "resistivity_times_mean_free_path_along_worst_axis_1e-16_ohm_m2": 26.5}, "ground_state": {"method": "r²SCAN", "program": "dft", "energy_above_hull_meV_per_atom": 54, "magnetic_order": "antiferromagnetic"}, "notes_on_the_results": {"notes": ["The plasma frequency is 2.79 eV along b, 2.52 along c and 2.25 along a, with a root mean square of 2.53. On their own k-mesh, these sums have 0.69 states per eV and atom at the Fermi level.", "The resistivity times λ is 19.3 × 10⁻¹⁶ Ω m² along b, 19.8 along c and 26.5 along a, with a harmonic mean of 21.4.", "The remaining notes are on the crystal's structure and ground state.", "Against the structure on which the magnetic orders were first compared, the lowest one's relaxation shifts atoms by up to 0.06 Å."]}, "run_times": {"this_property": ["r²SCAN single point with band energies, 9 runs (16 atoms, 378 k-points, spin-polarised): from 99 s (bands at 84 k-points) to 4.4 min (bands at 320 k-points) on 16 vCPUs, summing to 29 min.", "BoltzTraP2, band interpolation and Boltzmann transport, 4 runs (16 atoms, 16 bands): from 4 s (84 irreducible k-points) to 13 s (1,642 irreducible k-points) on 4 vCPUs (AMD EPYC), summing to 26 s.", "Together these used 7.7 vCPU-hours."]}}